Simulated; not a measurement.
{"formula": "ScMgZn6", "space_group": "Amm2", "property": "plasma frequency and Fermi velocity", "method": {"name": "r²SCAN", "program": "The DFT code and BoltzTraP2 26.3.1", "known_error": "In our tests on 28 metals, its plasma frequencies missed the measured ones by 13% in the median and were mostly too high, most of all in the magnets Fe and FeSn, at 1.7 and 2.6 times the measured."}, "notes": ["BoltzTraP2 interpolated the bands from 698 irreducible k-points. The sums over the Fermi surface are at 300 K, without spin–orbit coupling. The plasma frequency is Drude's, unscreened. All electrons are taken to have one mean free path λ, which isn't calculated. Correlations that make electrons heavier are left out."], "values": {"plasma_frequency_eV": 5.36, "rms_fermi_velocity_1e5_m_per_s": 6.77, "resistivity_times_mean_free_path_1e-16_ohm_m2": 12.7, "lowest_plasma_frequency_eV": 4.96, "highest_plasma_frequency_eV": 5.78, "resistivity_times_mean_free_path_along_best_axis_1e-16_ohm_m2": 11.2, "resistivity_times_mean_free_path_along_worst_axis_1e-16_ohm_m2": 13.9}, "structure": {"cell": {"a": 4.254, "b": 6.412, "c": 9.379}, "sites": [["Sc", "2a", 0, 0, 0], ["Mg", "2b", 0.5, 0, 0.2582], ["Zn", "2a", 0, 0, 0.4517], ["Zn", "2b", 0.5, 0, 0.8079], ["Zn", "4d", 0, 0.2017, 0.72], ["Zn", "4e", 0.5, 0.2064, 0.5343]], "relaxed_in": "r²SCAN", "starting_structure": "a calculated one from the Alexandria database"}, "ground_state": {"method": "r²SCAN", "program": "dft", "energy_above_hull_meV_per_atom": 59, "magnetic_order": "none"}, "notes_on_the_results": {"notes": ["The plasma frequency is 5.78 eV along a, 5.32 along c and 4.96 along b, with a root mean square of 5.36. On their own k-mesh, these sums have 0.38 states per eV and atom at the Fermi level.", "The resistivity times λ is 11.2 × 10⁻¹⁶ Ω m² along a, 13.4 along c and 13.9 along b, with a harmonic mean of 12.7."]}, "run_times": {"this_property": ["r²SCAN single point with band energies (8 atoms, 336 k-points, bands at 105 k-points): 22 s on 4 vCPUs (AMD EPYC).", "r²SCAN single point with band energies, 4 runs (8 atoms, 336 k-points): from 13 s (bands at 275 k-points) to 22 s (bands at 698 k-points) on 16 vCPUs (AMD EPYC), summing to 64 s.", "BoltzTraP2, band interpolation and Boltzmann transport, 3 runs (8 atoms): from 9 s (5 bands, 105 irreducible k-points) to 11 s (6 bands, 698 irreducible k-points) on 4 vCPUs (Intel Xeon), summing to 30 s.", "Together these used 21 vCPU-minutes."]}}